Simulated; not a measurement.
{"material": "amorphous SiO₂/largely crystalline HfO₂ with an oxide layer of 75% Al and 25% V", "family": "dipole layers between amorphous silica and largely crystalline hafnia", "design": {"dopant": "V", "codopant": "Al", "share": 75}, "added_cations_1e14_per_cm2": {"Al": 5.44, "V": 1.81}, "method": "Learned potentials made this structure. NEP89 quenched the two films, and PET-MAD relaxed them, and then, with every mass set to 25 u, melted the middle of the stack at 5000 K, held it at 3200 K for 4.5 ps, cooled it to 1400 K in 9 ps and then to 100 K, and relaxed it. r²SCAN at 500 eV (PAW, Γ point, dipole correction) then relaxed it for up to 12 steps, towards 0.12 eV/Å. Atoms tagged 0 stayed where the potentials put them, and those tagged 2 moved as one body. The undoped stacks' and crystalline oxides' values were calculated beforehand in the DFT code, with the same PAW files. A threshold shift is the vacuum step of a blank, which is the same stack with a layer of HfO₂, less this stack's.", "check_against_measurements": "This method missed its check: for six elements, differences between mean shifts were 0.32 V off, where 0.25 was allowed and predicting no change gives 0.44. That supports a large change's direction, and not its size. The other quantities are unchecked. Measured with Al alone, in other stacks: +40 mV for each 10¹⁴/cm² (Suarez-Segovia et al., IEEE Electron Device Letters), and +0.12 V for 0.56 nm of its oxide (Zheng et al., IEEE Transactions on Electron Devices, 2022). No measured shift was compared for V.", "limits": "There is no silicon channel, gate metal or fixed charge, and the layer was put at the interface by hand. The potentials have no explicit long-range electrostatics. PET-MAD's energies favour large dipoles more than r²SCAN's do, so it probably exaggerates differences between layers. The slab's free faces can set its gap. The melt's height is fixed by an assumed volume for each oxide, which the added thickness mostly repeats.", "note": "This is one small glass. Its step scatters from glass to glass by 0.6 to 1.2 V, depending on the layer, so only the mean of many is a prediction. A state's shares are as the DFT code divides it among the atoms, and another division would give other shares.", "zero_of_the_shifts": "The blank only adds HfO₂ to HfO₂, which should shift nothing, yet its vacuum step lies 0.26 ± 0.05 V from that of the stack with no layer, for an unknown cause. So the zero of these shifts is unsure by about that much, and those from the blank were mostly more negative than the measured ones.", "threshold_shift_of_all_cells_V": {"mean": 0.284, "standard_error": 0.077, "cells": 127, "mean_from_the_stack_with_no_layer": 0.555}, "r2SCAN": {"vacuum_step_hafnia_less_silica_eV": -2.745, "slab_gap_eV": 0.207, "highest_filled_state_shares": {"O": 0.95, "Si": 0.05, "Hf": 0.0, "Al": 0.0, "V": 0.0}, "lowest_empty_state_shares": {"O": 0.27, "Si": 0.01, "Hf": 0.01, "Al": 0.01, "V": 0.7}, "threshold_shift_V": 1.175, "largest_force_left_eV_per_angstrom": 0.099, "dopants": {"Al": {"effective_coordination_number": 3.94, "oxygen_bond_angstrom": 1.785, "share_of_its_oxygens_on_Si": 0.55, "share_of_its_oxygens_on_Hf": 0.45}, "V": {"effective_coordination_number": 3.9, "oxygen_bond_angstrom": 1.72, "share_of_its_oxygens_on_Si": 0.38, "share_of_its_oxygens_on_Hf": 0.62}}, "Si_O_Si_bridges": 41, "oxygens_on_one_Si": 15, "O_O_bonds": 0}, "structure_from_the_learned_potentials": {"cell_angstrom": [10.5, 10.5, 29.0], "elements": "O Si Si O O Si Si O O Si O O O O O O Si Si O O O O O Si O O O O O Si O O Si Si Si O O O O O Si O Si O O Si O Si O O O O O O Si Si Si O Si O Si O O O O O Si Si Si O O O O O O O Hf O O Hf Hf O Hf O Hf O O Hf O O O Hf O O Hf O Hf O O Hf O O O O Hf O O O Hf Hf O O O Hf O Hf O Hf O O O Hf O Hf O Hf O O O Hf O O Hf O O Hf O Hf O O O Hf O O O O O O O Al V O O Al Al Al O O O V Al O O O O Al", "tags": "0111011010010010000011001111000001011000110100110100011000110100110110001221211212112121121222211112112222122112222121112112211212111221221121221111111111111111111111", "positions_angstrom": [[3.617, 1.126, 7.434], [9.907, 0.89, 12.059], [7.248, 10.403, 11.424], [7.578, 0.585, 9.969], [2.63, 7.328, 5.607], [3.679, 7.528, 12.826], [2.822, 2.332, 11.413], [6.095, 4.151, 5.844], [4.456, 7.483, 14.306], [1.507, 3.139, 6.23], [9.418, 0.23, 6.061], [1.188, 7.823, 9.783], [2.141, 4.634, 5.991], [0.182, 6.115, 6.053], [6.315, 3.246, 10.269], [10.441, 2.784, 5.897], [6.279, 2.517, 6.034], [1.749, 6.162, 6.383], [7.219, 9.412, 6.912], [8.988, 1.961, 7.984], [3.088, 0.869, 12.052], [9.644, 2.34, 12.81], [2.459, 2.173, 5.333], [8.832, 9.543, 7.013], [8.892, 3.944, 10.707], [3.426, 8.984, 9.886], [9.249, 7.632, 10.817], [7.989, 6.816, 12.988], [9.32, 8.074, 6.617], [2.61, 7.685, 8.702], [4.846, 8.746, 6.374], [6.202, 2.205, 7.633], [6.778, 5.261, 6.834], [9.206, 9.09, 16.318], [9.443, 6.507, 6.989], [10.04, 1.181, 10.447], [6.091, 0.83, 12.035], [1.699, 2.822, 7.825], [9.465, 6.393, 8.62], [7.808, 2.2, 5.582], [7.789, 7.34, 11.409], [7.11, 5.947, 10.852], [3.26, 8.761, 6.15], [0.393, 5.649, 10.994], [5.09, 1.649, 5.318], [9.194, 1.832, 6.359], [2.787, 1.766, 9.905], [2.252, 10.379, 12.931], [9.324, 9.931, 8.512], [4.736, 7.511, 11.569], [3.969, 6.852, 9.016], [2.619, 8.9, 7.628], [6.53, 4.688, 8.334], [0.656, 0.08, 12.682], [7.408, 4.343, 11.089], [3.077, 2.262, 8.461], [6.088, 8.315, 7.28], [6.265, 6.781, 6.79], [10.407, 6.87, 9.914], [1.451, 3.123, 11.681], [3.602, 1.123, 5.803], [4.138, 3.133, 11.867], [8.343, 5.433, 6.49], [1.749, 6.509, 7.99], [6.994, 8.768, 11.388], [8.095, 10.199, 16.44], [5.746, 3.326, 8.711], [9.003, 0.855, 9.212], [4.67, 8.004, 9.953], [5.972, 8.356, 8.913], [3.092, 10.142, 5.3], [4.138, 3.494, 8.561], [4.315, 7.82, 17.453], [0.272, 7.954, 21.676], [0.321, 9.705, 23.631], [8.917, 5.35, 15.464], [1.686, 9.703, 22.156], [1.474, 9.822, 20.035], [6.777, 9.715, 20.089], [6.935, 2.697, 22.175], [0.027, 7.945, 19.366], [5.524, 0.952, 21.686], [1.2, 0.844, 15.933], [3.033, 10.167, 16.57], [9.527, 4.448, 23.267], [1.4, 6.125, 20.008], [8.379, 9.701, 23.697], [0.15, 4.464, 19.546], [2.924, 2.216, 16.312], [8.047, 4.446, 21.888], [3.426, 5.744, 16.333], [6.935, 6.198, 22.174], [3.122, 9.702, 23.691], [8.381, 6.201, 23.696], [1.686, 2.702, 22.154], [9.57, 7.956, 17.451], [5.727, 7.939, 19.507], [1.442, 4.503, 18.017], [8.027, 2.566, 16.074], [6.938, 9.699, 22.17], [1.741, 7.928, 18.244], [3.795, 1.252, 18.882], [5.565, 2.697, 23.647], [5.52, 4.446, 21.688], [1.685, 6.204, 22.156], [2.801, 7.954, 21.872], [6.455, 2.731, 20.078], [8.05, 7.949, 21.883], [9.525, 7.95, 23.266], [5.703, 4.604, 19.594], [6.806, 6.21, 20.122], [5.521, 7.942, 21.688], [8.38, 2.696, 23.7], [9.527, 0.95, 23.265], [5.566, 6.195, 23.647], [2.808, 9.725, 18.459], [0.27, 4.452, 21.675], [5.65, 0.816, 19.589], [0.06, 9.758, 15.775], [6.153, 6.21, 16.182], [0.322, 2.703, 23.632], [2.649, 2.749, 18.203], [1.376, 2.702, 19.99], [4.268, 4.451, 23.269], [5.565, 9.699, 23.638], [2.847, 6.131, 18.317], [9.461, 6.028, 18.983], [2.804, 0.951, 21.87], [9.381, 2.691, 18.936], [4.269, 7.95, 23.269], [4.406, 9.487, 19.536], [4.035, 4.114, 18.562], [10.472, 0.895, 19.614], [2.8, 4.455, 21.873], [0.321, 6.201, 23.633], [8.029, 6.328, 17.394], [0.275, 0.957, 21.675], [4.27, 0.95, 23.267], [8.522, 7.951, 15.29], [4.345, 6.344, 19.6], [8.052, 0.949, 21.88], [9.298, 3.372, 14.584], [3.123, 2.702, 23.683], [3.123, 6.204, 23.688], [7.231, 4.494, 18.102], [6.742, 1.45, 17.961], [9.544, 9.712, 19.414], [0.09, 7.258, 13.708], [6.957, 3.715, 12.541], [7.876, 2.848, 17.95], [9.111, 6.71, 14.26], [2.765, 8.88, 12.906], [1.19, 0.941, 17.982], [7.02, 1.026, 16.244], [5.743, 2.529, 11.937], [3.895, 0.873, 15.594], [2.637, 6.302, 12.788], [2.532, 0.564, 14.401], [7.015, 7.787, 18.039], [4.632, 6.886, 15.983], [0.969, 6.052, 12.655], [8.597, 10.496, 12.346], [5.56, 0.915, 15.38], [0.21, 2.494, 15.469], [10.297, 4.763, 13.284], [10.372, 3.865, 11.633]]}, "structure_after_r2SCAN": {"cell_angstrom": [10.5, 10.5, 29.0], "elements": "O Si Si O O Si Si O O Si O O O O O O Si Si O O O O O Si O O O O O Si O O Si Si Si O O O O O Si O Si O O Si O Si O O O O O O Si Si Si O Si O Si O O O O O Si Si Si O O O O O O O Hf O O Hf Hf O Hf O Hf O O Hf O O O Hf O O Hf O Hf O O Hf O O O O Hf O O O Hf Hf O O O Hf O Hf O Hf O O O Hf O Hf O Hf O O O Hf O O Hf O O Hf O Hf O O O Hf O O O O O O O Al V O O Al Al Al O O O V Al O O O O Al", "tags": "0111011010010010000011001111000001011000110100110100011000110100110110001221211212112121121222211112112222122112222121112112211212111221221121221111111111111111111111", "positions_angstrom": [[3.617, 1.126, 7.434], [9.979, 0.861, 12.013], [7.321, 10.371, 11.432], [7.622, 0.594, 9.994], [2.63, 7.328, 5.607], [3.749, 7.5, 12.753], [2.893, 2.303, 11.427], [6.095, 4.151, 5.844], [4.573, 7.468, 14.201], [1.507, 3.139, 6.23], [9.418, 0.23, 6.061], [1.215, 7.817, 9.794], [2.141, 4.634, 5.991], [0.182, 6.115, 6.053], [6.332, 3.227, 10.271], [10.441, 2.784, 5.897], [6.279, 2.517, 6.034], [1.749, 6.162, 6.383], [7.219, 9.412, 6.912], [8.988, 1.961, 7.984], [3.181, 0.789, 11.945], [9.715, 2.317, 12.751], [2.459, 2.173, 5.333], [8.832, 9.543, 7.013], [8.934, 3.908, 10.669], [3.44, 8.996, 9.9], [9.319, 7.542, 10.843], [8.037, 6.774, 12.981], [9.32, 8.074, 6.617], [2.61, 7.685, 8.702], [4.846, 8.746, 6.374], [6.202, 2.205, 7.633], [6.778, 5.261, 6.834], [9.324, 9.146, 16.165], [9.443, 6.507, 6.989], [10.099, 1.175, 10.411], [6.172, 0.786, 12.077], [1.699, 2.822, 7.825], [9.465, 6.393, 8.62], [7.808, 2.2, 5.582], [7.837, 7.294, 11.388], [7.15, 5.904, 10.848], [3.26, 8.761, 6.15], [0.492, 5.566, 10.887], [5.09, 1.649, 5.318], [9.194, 1.832, 6.359], [2.79, 1.799, 9.909], [2.332, 10.34, 12.847], [9.324, 9.931, 8.512], [4.817, 7.509, 11.521], [3.969, 6.852, 9.016], [2.619, 8.9, 7.628], [6.53, 4.688, 8.334], [0.735, 0.069, 12.643], [7.452, 4.3, 11.069], [3.077, 2.262, 8.461], [6.088, 8.315, 7.28], [6.265, 6.781, 6.79], [10.455, 6.828, 9.879], [1.528, 3.099, 11.741], [3.602, 1.123, 5.803], [4.208, 3.068, 11.947], [8.343, 5.433, 6.49], [1.749, 6.509, 7.99], [7.085, 8.737, 11.378], [8.183, 10.232, 16.236], [5.746, 3.326, 8.711], [9.025, 0.858, 9.201], [4.673, 8.014, 9.923], [5.972, 8.356, 8.913], [3.092, 10.142, 5.3], [4.138, 3.494, 8.561], [4.456, 7.803, 17.267], [0.39, 8.091, 21.536], [0.438, 9.842, 23.491], [9.074, 5.344, 15.4], [1.804, 9.84, 22.016], [1.598, 9.963, 19.916], [6.901, 9.837, 19.952], [7.053, 2.834, 22.035], [0.169, 8.065, 19.222], [5.642, 1.089, 21.546], [1.303, 0.925, 15.782], [3.184, 10.263, 16.453], [9.645, 4.585, 23.127], [1.539, 6.247, 19.872], [8.497, 9.838, 23.556], [0.287, 4.588, 19.393], [3.046, 2.307, 16.164], [8.164, 4.584, 21.748], [3.586, 5.701, 16.228], [7.053, 6.335, 22.034], [3.24, 9.839, 23.55], [8.499, 6.338, 23.556], [1.804, 2.84, 22.013], [9.714, 8.088, 17.356], [5.885, 8.052, 19.346], [1.574, 4.626, 17.874], [8.124, 2.625, 15.978], [7.056, 9.836, 22.03], [1.893, 8.061, 18.121], [3.899, 1.385, 18.782], [5.683, 2.834, 23.507], [5.637, 4.583, 21.548], [1.803, 6.341, 22.016], [2.919, 8.091, 21.732], [6.599, 2.852, 19.933], [8.167, 8.086, 21.743], [9.643, 8.087, 23.126], [5.847, 4.727, 19.45], [6.947, 6.335, 19.988], [5.639, 8.079, 21.548], [8.498, 2.834, 23.56], [9.645, 1.087, 23.125], [5.684, 6.332, 23.507], [2.917, 9.892, 18.336], [0.387, 4.589, 21.535], [5.761, 0.93, 19.453], [0.167, 9.835, 15.621], [6.331, 6.211, 16.024], [0.44, 2.84, 23.492], [2.771, 2.879, 18.037], [1.502, 2.831, 19.848], [4.386, 4.588, 23.128], [5.682, 9.836, 23.497], [3.006, 6.259, 18.168], [9.604, 6.143, 18.842], [2.921, 1.088, 21.73], [9.507, 2.805, 18.794], [4.386, 8.087, 23.128], [4.562, 9.592, 19.31], [4.16, 4.212, 18.477], [10.596, 1.026, 19.472], [2.917, 4.592, 21.732], [0.439, 6.338, 23.493], [8.178, 6.424, 17.219], [0.392, 1.094, 21.534], [4.387, 1.087, 23.127], [8.685, 7.902, 15.233], [4.492, 6.463, 19.467], [8.17, 1.086, 21.74], [9.356, 3.39, 14.476], [3.24, 2.839, 23.543], [3.24, 6.341, 23.548], [7.371, 4.596, 17.974], [6.871, 1.51, 17.838], [9.688, 9.842, 19.279], [0.193, 7.246, 13.538], [7.051, 3.669, 12.538], [7.978, 2.937, 17.834], [9.257, 6.662, 14.15], [2.811, 8.83, 12.888], [1.317, 1.05, 17.837], [7.133, 1.087, 16.115], [5.821, 2.482, 11.956], [4.007, 0.966, 15.447], [2.738, 6.25, 12.713], [2.645, 0.605, 14.281], [7.133, 7.869, 17.859], [4.786, 6.841, 15.84], [1.074, 6.004, 12.528], [8.685, 10.459, 12.332], [5.671, 1.034, 15.253], [0.298, 2.559, 15.366], [10.339, 4.786, 13.194], [10.436, 3.816, 11.558]]}, "run_times": ["melt and quench of 2 cells with the learned potential PET-MAD, 64 runs (166 atoms): 2,394 to 5,449 s each on 4 vCPUs (AMD EPYC, Intel Xeon).", "r²SCAN relaxation, 128 runs (166 atoms): 111 to 646 s each on 16 vCPUs (AMD EPYC, Intel Xeon).", "HSE06 single point, 4 runs (166 atoms): 408 to 1,117 s each on 16 vCPUs (AMD EPYC, Intel Xeon)."]}